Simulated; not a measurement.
{"formula": "BiOF", "space_group": "P4/nmm", "property": "relaxed structure and formation energy", "method": {"name": "r²SCAN", "program": "our DFT code", "known_error": "On oxides and halides in our tests, it missed measured formation enthalpies by 0.07 eV per atom and volumes by 1% on average. Its competing phases and elements may have used any of our builds. Put on one zero, their energies agreed within 0.13 meV per atom in nine of ten, but about one magnetic run in fifty ended in another state."}, "notes": ["The values with spin–orbit coupling rest on a further run, with no atom moved. All the others leave it out. In our tests on four compounds of Pb, formation energies lay 0.12 eV per atom below measured enthalpies on average without the coupling, and 0.03 below with it.", "The hull is built from a list of measured and predicted phases of these elements, in the same method. Most of those were relaxed by a learned potential and then loosely by DFT, which in a few left the potential's cell as it was.", "Without spin–orbit coupling, which lowers free atoms of Tl, Pb, Bi and Po, the cohesive energy is too high.", "The formation energy is relative to rhombohedral Bi, O₂ molecules and F₂ molecules.", "With spin–orbit coupling a gap in r²SCAN is usually too narrow, so it needn't be nearer the real one than the gap without."], "caution": "Some of these results are doubtful; see the notes after them.", "values": {"formation_energy_eV_per_atom": -1.944, "energy_above_hull_meV_per_atom": 0, "cohesive_energy_eV_per_atom": 3.94, "band_gap_eV": 3.77, "gap_is_direct": true, "least_direct_gap_eV": 3.77, "density_g_per_cm3": 9.31, "volume_Å3_per_atom": 14.5, "magnetic_order": "none", "formation_energy_with_spin_orbit_eV_per_atom": -1.779, "band_gap_with_spin_orbit_eV": 3.3, "least_direct_gap_with_spin_orbit_eV": 3.3, "dimensions_of_bonding": 3, "is_polar": false, "nearest_neighbours_Å": {"Bi–O": 2.27, "Bi–F": 2.77}, "neighbours": {"Bi": "4 O at 2.27 Å and 5 F (1 at 2.77 and 4 at 2.78 Å)", "O": "4 Bi at 2.27 Å", "F": "5 Bi (1 at 2.77 and 4 at 2.78 Å)"}, "shortest_distances_of_other_pairs_Å": {"Bi–Bi": 3.7}, "lowest_mixture_of_other_formulas": [{"formula": "Bi7O5F11", "space_group": "C2", "share_of_atoms": 0.697, "formation_energy_eV_per_atom": -2.198, "structure_is_from": "the Materials Project"}, {"formula": "Bi2O3", "space_group": "P2_1/c", "share_of_atoms": 0.303, "formation_energy_eV_per_atom": -1.284, "structure_is_from": "the Materials Project"}], "energy_above_that_mixture_meV_per_atom": -23}, "measured": ["Measured at an unlisted temperature: a = 3.756 Å and c = 6.234 Å (Soubeyroux et al., Solid State Ionics, 1984; COD 1008842). The relaxed volume is 1.1% smaller. In the measured cell, the relaxed fractional coordinates put every atom within 0.01 Å of its measured place.", "The measured optical gap is 3.67 eV, from a Tauc plot for an indirect gap, at an unstated temperature, by diffuse reflectance, on a powder, taken here to be of the form with space group P4/nmm (Nasr et al., European Journal of Inorganic Chemistry, 2019).", "Measured: band gap 3.64 eV.", "Measured: band gap 3.4 eV.", "Measured: band gap 3.6 eV (approximate value).", "Measured: band gap 3.64 eV (optical gap).", "Measured: density 9.21 g/cm³ (zavaritskite, from X-ray cell).", "Measured: density 9.1 g/cm³ (E0_1 type).", "Measured: volume 14.66 Å³/atom (diffraction).", "Measured: volume 14.57 Å³/atom (diffraction)."], "structure": {"origin_choice": 2, "cell": {"a": 3.741, "c": 6.217}, "sites": [["Bi", "2c", 0.25, 0.25, 0.2077], ["O", "2a", 0.75, 0.25, 0], ["F", "2c", 0.25, 0.25, 0.6531]], "relaxed_in": "r²SCAN", "before_relaxation": {"source": "a measured one from the Crystallography Open Database", "space_group": "P4/nmm", "origin_choice": 2, "cell": {"a": 3.756, "c": 6.234}, "sites": [["Bi", "2c", 0.25, 0.25, 0.2077], ["O", "2a", 0.75, 0.25, 0], ["F", "2c", 0.25, 0.25, 0.6524]]}}, "repeats": [{"of": "relaxation and ground state", "report": ["VASP relaxed BiOF again in r²SCAN, from our DFT code's structure but with its own starting spins, with VASP's own PAW files and energies of the elements. Our DFT code's values are in brackets.", "It has space group P4/nmm, with a = 3.744 Å (3.741 Å), c = 6.213 Å (6.217 Å), and no atom shifted by more than 0.004 Å within the cell.", "Formation energy: −1.947 eV per atom (−1.944).", "Volume: 14.52 Å³ per atom (14.50).", "Gap: 3.74 eV (3.77)."], "run_times": {"this_calculation": ["The learned potential PET-OMat, finite-difference Hessian to precondition DFT's relaxation, 2 runs (6 atoms): 8 s each on 4 vCPUs (Intel Xeon)."]}}], "notes_on_the_results": {"notes": ["A learned potential took the relaxation's first steps, and DFT finished it. Its relaxation looked for no distortion of lower symmetry, except any that an order of spins or orbitals brings. A separate calculation of its harmonic phonons, in the same method, gave an imaginary mode. That may mean that the crystal would distort at 0 K. These values are for the structure as given.", "Through its 4 O and 5 F, Bi shares faces with 4 Bi, edges with 8 Bi, and corners with 4 Bi.", "Another structure of this formula, one built by analogy with a form of ScOF, in space group Pbcm, lies 2 meV per atom below the crystal, which counts as a tie, and its volume is about 2% larger.", "The relaxed crystal is itself among the listed phases, one from the Materials Project, and the Materials Project or the COD lists a sample in its space group.", "No moments survive from a start with parallel spins.", "The band gap is direct, at Z.", "Without spin–orbit coupling, a wide gap in r²SCAN of an oxide of Bi is typically within about 10% of the measured edge of absorption."]}, "run_times": {"relaxation_and_ground_state": ["Our DFT code, r²SCAN single point, 2 runs (6 atoms): 3 s (64 k-points) and 4 s (100 k-points, spin-polarised) on 4 vCPUs (AMD EPYC).", "Our DFT code, r²SCAN relaxation, 2 runs (6 atoms): 4 s (392 k-points, 2 steps) and 5 s (100 k-points, 7 steps) on 4 vCPUs (AMD EPYC).", "Our DFT code, r²SCAN single point with band energies, 2 runs (6 atoms, 100 k-points): 3 s (bands at 3 k-points) and 4 s (bands at 72 k-points) on 4 vCPUs (AMD EPYC).", "Our DFT code, r²SCAN+SOC single point with band energies, 2 runs (6 atoms, 64 k-points): 5 s (bands at 11 k-points) and 8 s (with a search for the band edges over many further k-points) on 4 vCPUs (AMD EPYC).", "Together these used 2.4 vCPU-minutes."]}}